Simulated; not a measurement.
{"formula": "RbCr(SO4)2", "space_group": "P-3", "property": "magnetic ground state among collinear orders", "method": {"name": "r²SCAN+U (U = 1 eV on Cr)", "program": "dft", "known_error": "On oxides and halides with a U in our tests, it told rightly whether a magnet has a net moment or is an antiferromagnet in 158 of 184, missed measured ordered moments by 0.3 μB on average, and gave an order to 10 of 11 that really have none. Its competing phases and elements may have used one too. Put on one zero, their energies agreed within 0.13 meV per atom in nine of ten, but about one magnetic run in fifty ended in another state."}, "notes": ["The moments are spins alone, and a site's is that within a sphere whose radius is about 0.4 of its atom's shortest bond.", "In our tests on oxides, the gap in r²SCAN with a U missed measured ones by 0.5 eV on average, and was about as often too wide as too narrow."], "caution": "Some of these results are doubtful; see the notes after them.", "structure": {"cell": {"a": 4.8, "c": 8.377}, "sites": [["Rb", "1a", 0, 0, 0], ["Cr", "1b", 0, 0, 0.5], ["S", "2d", "1/3", "2/3", 0.3], ["O", "2d", "1/3", "2/3", 0.1268], ["O", "6g", 0.0626, 0.3569, 0.3592]], "relaxed_in": "r²SCAN+U (U = 1 eV on Cr)", "starting_structure": "a calculated one from the Open Quantum Materials Database"}, "values": {"magnetic_order": "ferromagnetic", "kind_of_order_is_decided_in_this_method": false, "net_moment_μB_per_formula_unit": 3.0, "magnetisation_T": 0.21, "site_moments_μB": {"Cr": 2.45}, "list_of_orders": [{"order": "parallel spins", "energy_meV_per_magnetic_atom": 0}, {"order": "spins opposed in none of the Cr–Cr pairs at 4.80 Å and all at 8.38 Å", "energy_meV_per_magnetic_atom": 0.0}, {"order": "spins opposed in 2/3 of the Cr–Cr pairs at 4.80 Å and all at 8.38 Å", "energy_meV_per_magnetic_atom": 1.3}, {"order": "spins opposed in 2/3 of the Cr–Cr pairs at 4.80 Å and none at 8.38 Å", "energy_meV_per_magnetic_atom": 1.3}]}, "measured": ["Measured: saturation moment per atom 0.25 μB (powder, 1.8 K, magnetisation against field)."], "ground_state": {"method": "r²SCAN+U", "program": "dft", "energy_above_hull_meV_per_atom": 0}, "notes_on_the_results": {"notes": ["By their coarse meshes of k-points, the list's energies can be several meV off.", "The magnetic order is undecided, since the lowest states are too close to rank with confidence. One of them has opposed spins and no net moment, and the values are for another.", "This is the lowest state found from six collinear starts. The list's distances and energies, per Cr, are from rougher runs with fewer k-points, on the structure relaxed from parallel spins. With the full k-points, and relaxed only where that promised a gain, the best other state lies within 0.1 meV per Cr of it. The list leaves out further states, from +1.3 up."]}}